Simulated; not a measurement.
{"formula": "TlFe3(CO3)4", "space_group": "C2", "property": "effective masses", "method": {"name": "r²SCAN+U without spin–orbit coupling or phonons, as the bare bands' conductivity masses, averaged over each edge's carriers at 300 K", "program": "The DFT code and BoltzTraP2 26.3.1"}, "notes": ["A carrier's mass is the harmonic mean over directions.", "The distance to the next band is the least at one k-point, among the states within 0.1 eV of the edge.", "The moments are held in their order, which a real crystal may have lost at 300 K. Another order, even of nearly the same energy, can halve or double a heavy mass.", "Values are capped at 50 mₑ. A heavier mass is only rough, and the interpolation's noise can make it far too light.", "These masses can depend strongly on the U, and with the same U two codes differed by a quarter in one of our tests. Real carriers in such a crystal may hop as small polarons, which are left out.", "The remaining notes are on the crystal's structure and ground state.", "In our tests on oxides, the gap in r²SCAN with a U missed measured ones by 0.5 eV on average, and was about as often too wide as too narrow.", "r²SCAN+U can choose the wrong magnetic order, or give one to a crystal that really has none.", "With a U, an order of the d orbitals can distort a crystal far more than it really does."], "caution": "Some of these results are doubtful; see the notes after them.", "structure": {"cell": {"a": 7.963, "b": 9.474, "c": 6.203, "beta": 108.3}, "sites": [["Tl", "2a", 0, 0, 0], ["Fe", "2a", 0, 0.442, 0], ["Fe", "4c", 0.227, 0.7579, 0.5465], ["C", "2b", 0, 0.0239, 0.5], ["C", "2b", 0, 0.4788, 0.5], ["C", "4c", 0.2207, 0.7166, 0.0423], ["O", "2b", 0, 0.6115, 0.5], ["O", "2b", 0, 0.8852, 0.5], ["O", "4c", 0.0495, 0.4073, 0.35], ["O", "4c", 0.1217, 0.0858, 0.4456], ["O", "4c", 0.176, 0.5865, 0.9952], ["O", "4c", 0.1913, 0.7824, 0.2013], ["O", "4c", 0.1977, 0.28, 0.0851]], "relaxed_in": "r²SCAN+U (U = 2.5 eV on Fe)", "starting_structure": "a calculated one from the Alexandria database"}, "values": {"electron_mass_mₑ": 7.6, "electron_masses_by_direction_mₑ": {"along b": 3.6, "along a": 8.6, "normal to the ab plane": "over 50"}, "electron_density_of_states_mass_mₑ": 7.4, "effective_density_of_conduction_states_at_300_K_per_cm3": 5e+20, "distance_to_the_next_conduction_band_of_its_spin_eV": 0.07, "hole_mass_mₑ": 45, "hole_masses_by_direction_mₑ": {"along b": 31, "at 8° from a": 42, "at 8° from the normal to the ab plane": "over 50"}, "hole_density_of_states_mass_mₑ": 15, "effective_density_of_valence_states_at_300_K_per_cm3": 1.4e+21, "distance_to_the_next_valence_band_of_its_spin_eV": 0.0}, "ground_state": {"method": "r²SCAN+U", "program": "dft", "energy_above_hull_meV_per_atom": 53, "magnetic_order": "antiferromagnetic"}, "notes_on_the_results": {"notes": ["Electrons: 3.58 mₑ along b, 8.60 along a and 12000 normal to the ab plane, with a harmonic mean of 7.58. Their density-of-states mass, with all bands and valleys, is 7.39 mₑ. At the edge's own wavevector, the next band of its spin lies 0.21 eV higher. Among the states within 0.1 eV of the edge, that vertical distance falls to about 0.07 eV.", "Holes: 30.7 mₑ along b, 42.5 at 8° from a and 93 at 8° from the normal to the ab plane, with a harmonic mean of 44.9. Their density-of-states mass, with all bands and valleys, is 14.8 mₑ. At the edge's own wavevector, the next band of its spin lies 0.06 eV lower. Among the states within 0.1 eV of the edge, that vertical distance falls to zero.", "The gap of these bands, 0.46 eV, is well under HSE06's, 0.89, but HSE06 can overstate the gaps of such compounds, so either may be the nearer.", "The real crystal may be a metal, without these band edges.", "The magnetic cell is twice as large as the crystal's primitive cell. That folds the bands, so the next band can be the same one, brought from another wavevector.", "The remaining notes are on the crystal's structure and ground state.", "The crystal's relaxation began in space group R32 with 20 atoms in the primitive cell, and didn't keep that symmetry.", "The pattern of the opposed spins is in doubt, since the order that was lowest in rougher runs seems to lack a change of structure by which the ground state gained.", "Against the structure on which the magnetic orders were first compared, the lowest one's relaxation strains the crystal by up to 1.7% and shifts atoms by up to 0.18 Å.", "The ground state's band edges weren't searched for again with spin–orbit coupling, so its gap with that may be too wide."], "on_the_method": {"known_error": "We have no test on magnets or on bands as narrow as its electrons' and holes', whose masses depend strongly on the functional and the U, and whose real carriers often hop as small polarons."}}, "run_times": {"this_property": ["r²SCAN+U single point with band energies, 4 runs (40 atoms, 256 k-points, spin-polarised): from 1.8 min (bands at 44 k-points) to 5.4 min (bands at 320 k-points) on 16 vCPUs (AMD EPYC), summing to 14 min.", "BoltzTraP2, band interpolation and Boltzmann transport (40 atoms, 10 bands, 145 irreducible k-points): 3 s on 4 vCPUs (AMD EPYC).", "Together these used 3.8 vCPU-hours."]}}